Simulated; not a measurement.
{"material": "amorphous SiO₂/largely crystalline HfO₂ with an oxide layer of Al", "family": "dipole layers between amorphous silica and largely crystalline hafnia", "design": {"dopant": "Al", "codopant": null, "share": 50}, "added_cations_1e14_per_cm2": {"Al": 7.26}, "method": "Learned potentials made this structure. NEP89 quenched the two films, and PET-MAD relaxed them, and then, with every mass set to 25 u, melted the middle of the stack at 5000 K, held it at 3200 K for 4.5 ps, cooled it to 1400 K in 9 ps and then to 100 K, and relaxed it. r²SCAN at 500 eV (PAW, Γ point, dipole correction) then relaxed it for up to 12 steps, towards 0.12 eV/Å. Atoms tagged 0 stayed where the potentials put them, and those tagged 2 moved as one body. The undoped stacks' and crystalline oxides' values were calculated beforehand in the DFT code, with the same PAW files. A threshold shift is the vacuum step of a blank, which is the same stack with a layer of HfO₂, less this stack's.", "check_against_measurements": "This method missed its check: for six elements, differences between mean shifts were 0.32 V off, where 0.25 was allowed and predicting no change gives 0.44. That supports a large change's direction, and not its size. The other quantities are unchecked. Measured with Al alone, in other stacks: +40 mV for each 10¹⁴/cm² (Suarez-Segovia et al., IEEE Electron Device Letters), and +0.12 V for 0.56 nm of its oxide (Zheng et al., IEEE Transactions on Electron Devices, 2022).", "limits": "There is no silicon channel, gate metal or fixed charge, and the layer was put at the interface by hand. The potentials have no explicit long-range electrostatics. PET-MAD's energies favour large dipoles more than r²SCAN's do, so it probably exaggerates differences between layers. The slab's free faces can set its gap. The melt's height is fixed by an assumed volume for each oxide, which the added thickness mostly repeats.", "note": "This is one small glass. Its step scatters from glass to glass by 0.6 to 1.2 V, depending on the layer, so only the mean of many is a prediction. A state's shares are as the DFT code divides it among the atoms, and another division would give other shares.", "zero_of_the_shifts": "The blank only adds HfO₂ to HfO₂, which should shift nothing, yet its vacuum step lies 0.26 ± 0.05 V from that of the stack with no layer, for an unknown cause. So the zero of these shifts is unsure by about that much, and those from the blank were mostly more negative than the measured ones.", "threshold_shift_of_all_cells_V": {"mean": 0.183, "standard_error": 0.08, "cells": 128, "mean_from_the_stack_with_no_layer": 0.448}, "r2SCAN": {"vacuum_step_hafnia_less_silica_eV": -1.889, "slab_gap_eV": 3.511, "highest_filled_state_shares": {"Si": 0.06, "O": 0.94, "Hf": 0.0, "Al": 0.0}, "lowest_empty_state_shares": {"Si": 0.0, "O": 0.39, "Hf": 0.61, "Al": 0.0}, "threshold_shift_V": 0.47, "largest_force_left_eV_per_angstrom": 0.431, "dopants": {"Al": {"effective_coordination_number": 4.21, "oxygen_bond_angstrom": 1.792, "share_of_its_oxygens_on_Si": 0.54, "share_of_its_oxygens_on_Hf": 0.54}}, "Si_O_Si_bridges": 39, "oxygens_on_one_Si": 17, "O_O_bonds": 0}, "structure_from_the_learned_potentials": {"cell_angstrom": [10.5, 10.5, 28.0], "elements": "Si O O Si Si Si Si O O Si Si O Si O O O O O O Si O O Si O O O O Si O Si O Si O O O O O O Si O O O Si O Si O Si Si O Si O Si Si O O Si O O O O O O O Si O Si O O O O O O O O O Hf Hf Hf O O O Hf O Hf O Hf O Hf Hf Hf O O O Hf O O Hf Hf O O Hf Hf O O O Hf O O Hf O O Hf O O O O O Hf Hf O O Hf O O Hf O O Hf Hf O O O O O O O O O O O Hf O O O Al O O O Al O Al Al O O O Al O Al Al O Al O O O", "tags": "00011000001101010111011001100101111101110100111110001101111001001010101012121222221222212211211211212121112211121121212211221222211121121121112211111111111111111111", "positions_angstrom": [[0.76, 0.581, 5.701], [4.452, 4.374, 7.867], [8.65, 3.185, 6.59], [5.162, 1.556, 13.543], [9.053, 3.424, 9.988], [4.683, 7.5, 6.401], [5.706, 1.906, 5.794], [0.191, 9.733, 6.408], [2.17, 0.05, 5.049], [8.631, 1.666, 6.001], [6.379, 6.646, 10.383], [4.8, 6.486, 9.984], [9.533, 9.768, 7.551], [1.902, 10.228, 17.377], [4.379, 6.017, 5.788], [3.546, 3.75, 10.477], [1.183, 1.844, 6.627], [2.689, 1.205, 11.536], [10.107, 3.544, 11.171], [10.212, 0.451, 13.593], [5.341, 3.475, 5.529], [5.759, 10.049, 9.065], [7.369, 5.285, 12.973], [3.704, 10.429, 7.304], [3.813, 7.754, 7.757], [5.087, 10.13, 11.53], [7.811, 2.551, 9.965], [9.352, 4.511, 7.194], [2.787, 3.875, 5.89], [2.007, 5.547, 13.17], [4.206, 8.718, 5.41], [7.427, 0.13, 14.913], [10.032, 10.008, 9.119], [10.086, 2.093, 13.905], [3.002, 8.73, 15.331], [7.958, 9.955, 10.724], [7.197, 1.58, 5.251], [6.423, 8.093, 11.035], [3.228, 4.296, 8.987], [7.071, 3.791, 16.774], [8.646, 0.603, 7.244], [7.108, 5.552, 11.358], [1.56, 3.396, 6.838], [2.054, 3.38, 8.383], [3.495, 7.083, 9.195], [2.52, 6.68, 14.226], [1.564, 7.93, 11.261], [3.808, 2.207, 10.945], [2.57, 8.158, 10.001], [7.62, 7.162, 7.549], [9.89, 1.242, 5.008], [4.726, 0.668, 8.334], [6.315, 9.654, 10.579], [4.976, 2.304, 12.112], [8.622, 8.436, 7.546], [9.598, 9.796, 10.7], [7.228, 6.668, 9.018], [4.132, 1.546, 9.5], [8.341, 3.93, 13.432], [9.582, 4.357, 8.79], [0.354, 4.46, 6.559], [1.071, 10.246, 14.225], [4.675, 0.869, 5.074], [4.265, 4.461, 6.243], [10.108, 0.248, 11.957], [3.661, 10.243, 5.679], [2.573, 5.776, 9.027], [8.454, 5.859, 6.965], [1.719, 6.4, 11.792], [5.608, 1.663, 7.411], [8.282, 6.422, 13.63], [6.298, 7.531, 6.662], [9.938, 1.764, 19.393], [6.451, 1.728, 22.99], [7.34, 6.776, 17.107], [5.013, 1.726, 21.464], [8.568, 3.305, 15.555], [10.268, 5.222, 21.46], [6.125, 10.475, 21.177], [8.896, 5.22, 22.928], [3.599, 6.982, 20.984], [10.263, 1.726, 21.461], [9.75, 5.05, 15.847], [5.01, 8.728, 21.469], [3.597, 10.48, 20.981], [7.598, 10.475, 22.562], [8.857, 3.466, 20.976], [3.408, 7.143, 18.878], [7.601, 6.974, 22.562], [7.602, 3.471, 22.56], [0.458, 4.963, 13.487], [2.156, 5.425, 19.215], [3.64, 8.732, 22.942], [0.799, 5.483, 17.565], [9.932, 5.177, 19.121], [8.851, 6.976, 20.977], [3.456, 10.448, 18.866], [8.618, 0.009, 18.924], [1.199, 8.727, 22.989], [9.58, 2.835, 17.173], [2.348, 6.976, 22.566], [8.557, 3.449, 18.881], [6.134, 3.474, 21.168], [4.623, 3.522, 17.553], [7.438, 8.899, 18.453], [3.122, 3.62, 18.923], [0.885, 3.474, 21.169], [6.457, 5.222, 22.99], [0.806, 1.638, 17.587], [4.854, 7.458, 17.14], [2.271, 1.702, 19.038], [2.35, 3.474, 22.563], [1.709, 1.802, 15.843], [1.564, 3.636, 17.596], [0.877, 6.976, 21.176], [4.644, 8.808, 19.362], [0.875, 10.477, 21.175], [5.833, 5.36, 17.455], [2.346, 10.477, 22.566], [8.892, 8.726, 22.932], [7.423, 5.136, 18.979], [2.84, 0.273, 15.562], [3.641, 1.727, 22.938], [3.606, 3.473, 20.98], [5.782, 1.928, 17.382], [6.126, 6.977, 21.178], [1.204, 5.224, 22.989], [10.262, 8.727, 21.462], [5.017, 5.224, 21.465], [0.152, 7.669, 14.495], [7.397, 1.716, 18.668], [9.848, 8.79, 19.437], [8.848, 10.477, 20.975], [4.734, 5.435, 19.193], [4.851, 1.538, 19.267], [6.452, 8.725, 22.992], [4.524, 5.454, 15.72], [2.061, 8.621, 19.099], [1.199, 1.73, 22.99], [0.023, 8.413, 11.04], [8.63, 6.984, 18.754], [3.085, 4.381, 13.31], [3.645, 5.225, 22.934], [8.891, 1.721, 22.935], [6.468, 8.331, 17.039], [3.938, 0.442, 13.781], [7.472, 1.444, 15.923], [5.957, 4.994, 13.591], [3.533, 7.0, 15.76], [10.282, 7.334, 17.572], [4.545, 4.339, 14.316], [3.46, 10.259, 12.16], [9.991, 10.392, 17.51], [6.744, 9.419, 15.722], [6.538, 0.718, 13.678], [0.596, 8.947, 18.066], [4.416, 0.471, 16.951], [9.802, 6.211, 14.446], [10.02, 3.535, 12.869], [8.905, 10.317, 14.339], [1.649, 8.42, 14.172], [4.97, 2.635, 14.756], [2.32, 8.859, 12.436], [2.374, 6.647, 17.062]]}, "structure_after_r2SCAN": {"cell_angstrom": [10.5, 10.5, 28.0], "elements": "Si O O Si Si Si Si O O Si Si O Si O O O O O O Si O O Si O O O O Si O Si O Si O O O O O O Si O O O Si O Si O Si Si O Si O Si Si O O Si O O O O O O O Si O Si O O O O O O O O O Hf Hf Hf O O O Hf O Hf O Hf O Hf Hf Hf O O O Hf O O Hf Hf O O Hf Hf O O O Hf O O Hf O O Hf O O O O O Hf Hf O O Hf O O Hf O O Hf Hf O O O O O O O O O O O Hf O O O Al O O O Al O Al Al O O O Al O Al Al O Al O O O", "tags": "00011000001101010111011001100101111101110100111110001101111001001010101012121222221222212211211211212121112211121121212211221222211121121121112211111111111111111111", "positions_angstrom": [[0.76, 0.581, 5.701], [4.452, 4.374, 7.867], [8.65, 3.185, 6.59], [4.973, 1.977, 13.546], [9.304, 3.398, 10.026], [4.683, 7.5, 6.401], [5.706, 1.906, 5.794], [0.191, 9.733, 6.408], [2.17, 0.05, 5.049], [8.631, 1.666, 6.001], [6.193, 6.697, 10.324], [4.63, 6.509, 9.945], [9.533, 9.768, 7.551], [1.449, 10.888, 17.178], [4.379, 6.017, 5.788], [3.465, 3.908, 10.424], [1.183, 1.844, 6.627], [2.631, 1.384, 11.435], [10.306, 3.83, 11.165], [10.023, 0.779, 13.466], [5.341, 3.475, 5.529], [5.684, 10.036, 9.082], [7.331, 5.493, 12.857], [3.704, 10.429, 7.304], [3.813, 7.754, 7.757], [5.043, 10.25, 11.566], [8.235, 2.323, 10.074], [9.352, 4.511, 7.194], [2.787, 3.875, 5.89], [1.97, 5.925, 13.155], [4.206, 8.718, 5.41], [7.259, 0.725, 14.854], [9.995, 10.061, 9.106], [10.089, 2.372, 13.696], [2.78, 9.251, 15.232], [7.857, 9.911, 10.701], [7.197, 1.58, 5.251], [6.224, 8.113, 11.04], [3.176, 4.391, 8.923], [6.666, 4.454, 16.795], [8.646, 0.603, 7.244], [6.708, 5.535, 11.358], [1.56, 3.396, 6.838], [2.054, 3.38, 8.383], [3.356, 7.141, 9.152], [2.354, 7.141, 14.158], [1.501, 8.162, 11.188], [3.755, 2.377, 10.855], [2.479, 8.291, 9.898], [7.62, 7.162, 7.549], [9.89, 1.242, 5.008], [4.726, 0.668, 8.334], [6.219, 9.68, 10.605], [4.831, 2.628, 12.081], [8.622, 8.436, 7.546], [9.49, 9.89, 10.662], [7.151, 6.711, 9.029], [4.191, 1.639, 9.482], [8.384, 4.253, 13.275], [9.582, 4.357, 8.79], [0.354, 4.46, 6.559], [0.895, 10.625, 14.127], [4.675, 0.869, 5.074], [4.265, 4.461, 6.243], [9.953, 0.38, 11.884], [3.661, 10.243, 5.679], [2.444, 5.84, 8.902], [8.454, 5.859, 6.965], [1.713, 6.646, 11.72], [5.608, 1.663, 7.411], [8.231, 6.769, 13.182], [6.298, 7.531, 6.662], [9.407, 2.525, 19.231], [5.893, 2.495, 22.832], [6.958, 7.491, 16.995], [4.454, 2.494, 21.306], [8.045, 4.025, 15.403], [9.71, 5.989, 21.302], [5.567, 11.242, 21.019], [8.337, 5.988, 22.77], [3.041, 7.749, 20.826], [9.705, 2.493, 21.303], [9.357, 5.711, 15.666], [4.452, 9.495, 21.311], [3.039, 11.247, 20.823], [7.04, 11.242, 22.404], [8.299, 4.233, 20.818], [2.909, 7.844, 18.732], [7.043, 7.741, 22.404], [7.043, 4.238, 22.402], [0.441, 5.322, 13.502], [1.632, 6.133, 19.066], [3.081, 9.499, 22.784], [0.345, 6.192, 17.371], [9.436, 5.909, 18.911], [8.293, 7.743, 20.819], [2.943, 11.156, 18.712], [8.146, 0.768, 18.758], [0.641, 9.494, 22.831], [9.144, 3.567, 16.991], [1.79, 7.743, 22.408], [8.08, 4.161, 18.687], [5.576, 4.242, 21.01], [4.164, 4.254, 17.387], [6.968, 9.622, 18.376], [2.636, 4.334, 18.745], [0.326, 4.241, 21.011], [5.898, 5.99, 22.831], [0.379, 2.368, 17.31], [4.482, 8.088, 17.096], [1.743, 2.417, 18.826], [1.792, 4.241, 22.405], [1.449, 2.432, 15.659], [1.137, 4.354, 17.356], [0.319, 7.743, 21.018], [4.127, 9.549, 19.212], [0.317, 11.244, 21.017], [5.461, 6.071, 17.463], [1.788, 11.244, 22.408], [8.333, 9.493, 22.774], [6.939, 5.893, 18.922], [2.49, 0.819, 15.416], [3.083, 2.494, 22.78], [3.048, 4.24, 20.822], [5.277, 2.619, 17.253], [5.568, 7.744, 21.02], [0.646, 5.991, 22.831], [9.704, 9.494, 21.304], [4.459, 5.991, 21.307], [-0.037, 8.118, 14.237], [6.885, 2.407, 18.51], [9.373, 9.541, 19.267], [8.289, 11.244, 20.817], [4.21, 6.13, 19.094], [4.294, 2.334, 19.11], [5.893, 9.492, 22.834], [4.406, 6.117, 15.566], [1.568, 9.328, 18.93], [0.64, 2.497, 22.832], [-0.064, 8.536, 11.021], [8.213, 7.728, 18.614], [3.147, 4.859, 13.296], [3.086, 5.992, 22.776], [8.333, 2.488, 22.776], [6.056, 9.029, 16.962], [3.791, 0.834, 13.745], [7.27, 2.105, 15.768], [6.23, 5.112, 13.987], [3.3, 7.56, 15.67], [9.882, 8.067, 17.411], [4.524, 4.812, 14.375], [3.423, 10.505, 12.148], [9.543, 11.137, 17.35], [6.461, 10.097, 15.673], [6.396, 1.24, 13.582], [0.121, 9.688, 17.894], [4.008, 1.069, 16.874], [9.652, 6.655, 14.18], [10.091, 3.857, 12.852], [8.711, 10.772, 14.304], [1.482, 8.85, 14.053], [4.736, 3.049, 14.791], [2.215, 9.162, 12.331], [2.041, 7.219, 16.89]]}, "run_times": ["melt and quench of 2 cells with the learned potential PET-MAD, 64 runs (164 atoms): 2,243 to 5,578 s each on 4 vCPUs (AMD EPYC, Intel Xeon).", "r²SCAN relaxation, 128 runs (164 atoms): 92 to 671 s each on 16 vCPUs (AMD EPYC, Intel Xeon).", "HSE06 single point, 4 runs (164 atoms): 344 to 856 s each on 16 vCPUs (AMD EPYC, Intel Xeon)."]}